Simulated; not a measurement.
{"formula": "ZnTa2O6", "space_group": "Pbcn", "property": "point defect", "of": {"defect": "Li on Zn's site"}, "method": {"name": "HSE06 supercell at one k-point, with the atoms held where r²SCAN left them after a search in PBEsol, and corrected for its size", "program": "VASP 6.6.1, with our DFT code for the band gap and the permittivities, and pydefect 0.10.1 for the correction", "known_error": "Only two deep acceptors' levels were checked, which were 0.06 and 0.13 eV deeper than measured."}, "notes": ["Charges from +1 to −1 were calculated, in a supercell of 144 atoms whose images lie 10.1 Å apart. There, at one mean-value k-point, away from Γ, VASP relaxed nine defect structures with PBEsol, and then, with r²SCAN, the best at each charge that the defect held. A relaxation stops, often at its first step in the second functional, once it is predicted to gain under 4 meV more in the first or 8 meV in the second, and that gain is counted. One that runs out of steps may have up to 50 meV left. The size correction (after Kumagai and Oba) uses a static permittivity of 27 to 52 by axis.", "This Li has no valence electron left to give once the defect's charge is −1, so at +1 the further holes are on the host's atoms. Only the nearest neighbours are listed, so longer bonds may be left out.", "In such a compound of Ta, HSE06's gap may be too wide as well as too narrow, and the levels' depths err with it.", "The remaining notes are on the crystal's structure and ground state.", "In a wide-gap oxide of Ti, V, Nb, Ta, Mo or W, the gap in r²SCAN is typically 0 to 15% below the measured edge of absorption, by our tests."], "caution": "Some of these results are doubtful; see the notes after them.", "values": {"host_band_gap_eV": 4.65, "stable_charges": null, "transition_levels": [{"charges": "+1/-1", "above_valence_band_eV": null, "below_conduction_band_eV": null}]}, "structure": {"cell": {"a": 4.707, "b": 17.119, "c": 5.059}, "sites": [["Zn", "4c", 0, 0.1022, 0.25], ["Ta", "4c", 0, 0.444, 0.25], ["Ta", "4c", 0, 0.7802, 0.25], ["O", "8d", 0.2187, 0.4646, 0.5719], ["O", "8d", 0.2299, 0.1286, 0.5987], ["O", "8d", 0.239, 0.2106, 0.0738]], "relaxed_in": "r²SCAN", "starting_structure": "a measured one from the Crystallography Open Database"}, "ground_state": {"method": "r²SCAN", "program": "our DFT code", "energy_above_hull_meV_per_atom": 0, "magnetic_order": "none"}, "notes_on_the_results": {"notes": ["VASP then ran HSE06 on four of the defect's structures and on the perfect cell, with the atoms held. Those are the states that were stable in r²SCAN or might become so, and the hybrid hasn't tested any other charge. The valence-band top is the perfect cell's highest level, moved by r²SCAN's step from its k-point to the true top, and the gap of 4.7 eV is HSE06's by our DFT code. These values leave out spin–orbit coupling, which narrows the ground state's gap by 0.09 eV.", "The study in r²SCAN has these doubts. At a charge of +1, but for the move of the valence-band top to HSE06's, holes are bound hardly more deeply than in the perfect crystal, if at all, and may lie on the host. So that charge isn't counted. Whether a charge more positive than −1 is stable isn't known, since that turns on an energy that this method can't give. The hybrid ran only on its structures, so a level beside a charge of +1 isn't settled here either.", "As the Fermi level rises through the gap, the defect's charge seems to go from +1 to −1. (+1/−1) isn't settled, and came out 0.88 eV above the valence-band top and 3.77 eV below the conduction-band bottom. It takes more than one electron at once (negative U), and there the charge 0 lies 0.20 eV higher.", "Counting from the valence-band top, the study from r²SCAN's energies, in the same gap, has (+1/−1) at 0.84 eV. Not all of that study's levels are settled.", "At a charge of −1, it has 6 O at 1.97 to 2.39 Å, where Zn had 6 O at 1.97 to 2.35 Å. At a charge of +1, it has 6 O at 1.97 to 2.33 Å, where Zn had 6 O at 1.97 to 2.35 Å, and 2 O atoms have moved 0.6 to 0.7 Å off their sites, and two O have formed a bond of 1.52 Å.", "At a charge of +1, HSE06 leaves a force of 0.9 eV/Å, net of any in the perfect cell, on an atom, so that state might gain up to some tenths of an eV by relaxing."]}, "run_times": {"this_property": ["Our DFT code, r²SCAN single point (36 atoms, 24 k-points): 17 s on 4 vCPUs (AMD EPYC).", "Our DFT code, HSE06 single point with band energies (36 atoms, 18 k-points, bands at 5 k-points): 3.6 min on 16 vCPUs (AMD EPYC).", "Our DFT code, r²SCAN single point with band energies (36 atoms, 50 k-points, bands at 4 k-points): 11 s on 16 vCPUs (AMD EPYC).", "Our DFT code, r²SCAN DFPT Γ-point phonons, permittivity and Born charges with their ground state (36 atoms, 24 k-points, further k-points of its own for the field's response): 2.3 min on 16 vCPUs (AMD EPYC).", "pydefect, finite-size charge corrections, 18 runs: 2 to 8 s each on 4 vCPUs (AMD EPYC), summing to 66 s.", "Its runs, timed or not, include those on the perfect crystal, and the semilocal search for the defect's structures."]}}